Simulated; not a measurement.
{"fragment": "Si(CH3)3(N(C(CH3)(NCH3))(CH3))", "formula": "SiC7H18N2", "face": "Ir(111)", "about": "Part of a network of reactions for the thermal atomic layer deposition of Ir on itself. The slab was cut from the crystal at rev-vdW-DF2's lattice (a = 3.859 Å), and is 11.1 Å thick, with its lowest 67% of atoms held. In rev-vdW-DF2's tests of this slab with Cl, CO and an adatom, a finer k-mesh than the energies' moved an energy of adsorption by up to 0.02 eV (1.0%), a wider cell (where the site was the same) by 0.05 eV (2.3%), and more held layers by 0.06 eV (2.9%), where the percentages are of those energies' mean size.", "method": "Plane-wave PAW DFT. rev-vdW-DF2 made the structures and vibrations, from starts that learned potentials proposed, and r²SCAN+rVV10, optB88-vdW and RPBE are single points on those structures. optB88-vdW is close kin to rev-vdW-DF2, so their agreement shows little, and RPBE has no dispersion, so it binds large fragments too weakly. A star marks what is adsorbed. Each fragment is alone in its cell on a clean face, where a film that grows is crowded and rough. Energies are electronic, with no zero-point energy unless they say so. The slab is Ir150, with its lowest 100 atoms held, in a cell of 1.61 nm² by 30 Å, with a dipole correction. Its k-mesh is 2×2 shifted for structures and 3×3 shifted for energies, which are extrapolated from a Gaussian smearing of 0.2 eV. Each energy had a search for lower electronic states. rev-vdW-DF2's also tested for a magnet, and the other methods have spin only where it found one. Free molecules and solids were relaxed in rev-vdW-DF2 too, in cells and meshes of their own, and each method has one cutoff for them and the slab. Atoms count as bonded within 1.22 times the sum of their covalent radii plus 0.1 Å, and hollows of different stacking aren't told apart. Wavenumbers are with the slab held still, so by the reduced mass the stretch of a bond to one of its atoms is too low, by up to about half where that atom is much the lighter.", "search": "The learned potential PET-MAD relaxed 112 starts, which were made by bringing the free molecule down onto the face, so a form that lies behind a barrier isn't among them. It then tried 96 changes to the lowest. Another learned potential relaxed 144 more starts. DFT relaxed 4 of the proposed structures.", "known_errors": ["Against 9 binding energies of H, O and small molecules on Ru, Rh and Ir, derived from measurements, the mean absolute error was 0.33 eV (29% of the mean size) in rev-vdW-DF2, 0.49 (43%) in r²SCAN+rVV10, 0.33 (29%) in optB88-vdW and 0.29 (25%) in RPBE. In rev-vdW-DF2, all of them were too strong. RPBE's error is mostly that of NH₃ and two alkanes, which it binds too weakly or not at all. In rev-vdW-DF2, 7 differences between them of over 0.2 eV (0.61 on average) were 25% off, and 100% had the right sign. So rev-vdW-DF2 missed our pass mark (0.2 eV and 25%, with differences under 50% off and 85% right in sign). Trends between faces are barely tested. No measured case had a halogen, a precursor or a large ligand, or was on Mo or a compound.", "A random 75 early fragments were searched again, about three times as hard and from another seed. In rev-vdW-DF2 that found a state over 0.1 eV lower (3% of a mean formation energy) in 6 of them, by at most 0.8 eV. The larger ones among them had had about 50 to 65 starts on PET-MAD, where later ones have 112."], "adsorption_energy_eV": {"reaction": "Si(CH3)3(N(C(CH3)(NCH3))(CH3))(g) → Si(CH3)3(N(C(CH3)(NCH3))(CH3))*", "rev-vdW-DF2": -1.97, "r²SCAN+rVV10": -2.45, "optB88-vdW": -1.95, "RPBE": 0.7, "range": "3.15 eV, 178% of their mean size (0.50 eV without RPBE)", "signs": "differ, but only by RPBE's"}, "formation_energy_eV": {"reaction": "7 CH4(g) + 2 NH3(g) + SiH4(g) → Si(CH3)3(N(C(CH3)(NCH3))(CH3))* + 10 H2(g)", "rev-vdW-DF2": 2.98, "r²SCAN+rVV10": 3.14, "optB88-vdW": 2.87, "RPBE": 7.11, "range": "4.24 eV, 105% of their mean size (0.27 eV without RPBE)", "signs": "agree"}, "desorption": {"about": "Whole, by detailed balance with an ideal gas, assuming that every collision sticks with no barrier, on 15 sites a nm². It may react sooner. The adsorbate's atoms vibrate harmonically on a rigid slab, with imaginary modes and those under 50 cm⁻¹ raised to that, which understates the entropy of what is loosely bound.", "°C": [200, 300, 400], "rev-vdW-DF2_zero_point_change_on_adsorbing_eV": 0.04, "free_energy_of_adsorption_at_10_Pa_eV": {"rev-vdW-DF2": [-0.2, 0.17, 0.54], "r²SCAN+rVV10": [-0.68, -0.31, 0.06], "optB88-vdW": [-0.18, 0.19, 0.55]}, "log10_rate_constant_per_s": {"rev-vdW-DF2": [1.7, 5.3, 7.8], "r²SCAN+rVV10": [-3.4, 1.0, 4.2], "optB88-vdW": [1.9, 5.4, 7.9], "range": [5.3, 4.4, 3.7]}, "unbound_at_this_structure_or_too_weakly_bound_for_a_rate_in": ["RPBE"]}, "in_rev-vdW-DF2": {"bonded": "N to 2 Ir; C to 1 Ir; N to 1 Ir", "bonds_to_the_slab_Å": {"N5–Ir(s)": [2.09, 2.23], "C6–Ir(s)": [2.1], "N11–Ir(s)": [2.31]}, "own_bonds_Å": {"C1–N5": 1.48, "N5–C6": 1.47, "C6–C7": 1.52, "C6–N11": 1.55, "N11–C12": 1.5, "N11–Si16": 1.88, "Si16–C17": 1.87, "Si16–C21": 1.89, "Si16–C25": 1.87}, "bader_charge_e": -0.14, "bader_charges_e": {"C1": 0.3, "N5": -0.91, "C6": 0.42, "C7": 0.02, "N11": -1.2, "C12": 0.25, "Si16": 2.8, "C17": -0.74, "C21": -0.7, "C25": -0.76}, "work_function_eV": {"clean": 5.75, "with_it": 4.44}, "d_band_centre_of_the_bonded_atoms_when_clean_eV": -2.13, "largest_move_of_a_slab_atom_Å": 0.16, "wavenumbers_cm-1": "58 68 88 119 137 140 153 170 172 193 203 217 227 246 261 282 294 303 312 333 348 357 379 396 477 512 568 626 643 665 673 686 716 751 752 801 816 832 836 953 998 1018 1051 1068 1076 1090 1116 1153 1239 1242 1253 1347 1367 1370 1375 1382 1390 1395 1404 1408 1412 1418 1423 1429 1435 1449 2782 2874 2905 2926 2931 2943 2947 2963 2980 2996 3003 3011 3019 3020 3036 3040 3044 3060", "poses_and_their_eV_above_it_on_the_structures_mesh": [["N to 2 Ir; C to 1 Ir; N to 1 Ir", 0.0], ["N to 1 Ir (×2); C to 1 Ir", 0.05], ["N to 2 Ir; C to 1 Ir; H to 1 Ir", 0.15], ["N to 1 Ir (×2)", 0.29]], "structure_Å": "C1 0.00 0.00 2.86; H2 0.66 -0.76 3.32; H3 -0.91 -0.50 2.50; H4 -0.28 0.74 3.62; N5 0.68 0.64 1.72; C6 1.86 1.48 1.99; C7 2.78 0.87 3.04; H8 2.89 -0.20 2.80; H9 3.78 1.31 3.01; H10 2.37 0.96 4.06; N11 1.50 2.97 2.28; C12 2.73 3.65 2.80; H13 3.61 3.38 2.17; H14 2.60 4.74 2.74; H15 2.96 3.35 3.83; Si16 0.19 3.50 3.51; C17 0.27 5.37 3.63; H18 0.31 5.85 2.64; H19 -0.65 5.71 4.13; H20 1.13 5.73 4.22; C21 0.64 2.81 5.21; H22 1.65 3.10 5.55; H23 0.55 1.72 5.31; H24 -0.07 3.26 5.92; C25 -1.59 3.04 3.16; H26 -2.13 3.16 4.12; H27 -2.04 3.76 2.45; H28 -1.79 2.03 2.77; Ir(s) -0.27 1.44 0.04; Ir(s) 1.15 -0.84 0.11; Ir(s) 2.59 1.48 0.02; Ir(s) 1.16 3.79 0.15"}, "run_times": ["a search for a fragment's poses with the learned potential PET-MAD (178 atoms): 3,164 s on 16 vCPUs (Intel Xeon).", "relaxations with a learned potential, and not DFT (178 atoms): 58 s on one shared H100.", "rev-vdW-DF2 relaxation of a slab, 5 runs (150 to 178 atoms): 177 to 1,063 s each on 16 vCPUs (AMD EPYC, Intel Xeon).", "a run of the DFT code that needed more memory, 3 runs (150 to 178 atoms): 260 to 368 s each on 16 vCPUs (AMD EPYC, Intel Xeon).", "rev-vdW-DF2 single point on a slab, with a search for lower electronic states, 3 runs (150 to 178 atoms): 962 to 2,598 s each on 32 vCPUs (AMD EPYC, Intel Xeon).", "r²SCAN+rVV10 single point on a slab, with a search for lower electronic states, 2 runs (150 to 178 atoms): 475 to 757 s each on 16 vCPUs (AMD EPYC).", "optB88-vdW single point on a slab, with a search for lower electronic states, 2 runs (150 to 178 atoms): 189 to 484 s each on 16 vCPUs (AMD EPYC).", "RPBE single point on a slab, with a search for lower electronic states, 2 runs (150 to 178 atoms): 123 to 204 s each on 16 vCPUs (AMD EPYC).", "rev-vdW-DF2 single point on a slab, with a search for lower electronic states (150 atoms): 111 s on 16 vCPUs (AMD EPYC).", "rev-vdW-DF2 force constants of an adsorbate by finite differences in the DFT code, 5 runs (178 atoms): 1,950 to 4,295 s each on 16 vCPUs (AMD EPYC, Intel Xeon)."]}